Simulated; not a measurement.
{"formula": "CuGaCl4", "space_group": "Pna2_1", "property": "spin–orbit splittings at the band edges", "method": {"name": "r²SCAN with spin–orbit coupling", "program": "dft", "known_error": "In our tests on 11 semiconductors with no atom heavier than tellurium, r²SCAN's split-off energies were typically 5% under the measured ones (in Carrier and Wei, arXiv:cond-mat/0403409), while its gaps are usually too narrow, and its spin splittings have had only one test against measurement (Sakano et al., arXiv:1205.3005)."}, "notes": ["The bands, and so the gap, were made self-consistent with spin–orbit coupling, with no atom moved.", "The remaining notes are on the crystal's structure and ground state.", "r²SCAN puts Cu's and Ag's filled d levels too high, so such a compound's gap is typically 1 to 2 eV too narrow, and can close."], "values": {"r²SCAN_gap_without_the_coupling_eV": 2.35, "r²SCAN_gap_with_the_coupling_eV": 2.32, "valence_top_at": "Γ", "conduction_bottom_at": "Γ", "valence_spin_splitting_meV": 0, "valence_spin_splitting_coefficient_α_eV_Å": "under 0.05", "conduction_spin_splitting_meV": 0, "conduction_spin_splitting_coefficient_α_eV_Å": "under 0.05"}, "structure": {"cell": {"a": 12.838, "b": 7.704, "c": 6.152}, "sites": [["Cu", "4a", 0.1633, 0.0077, 0], ["Ga", "4a", 0.0872, 0.7578, 0.4958], ["Cl", "4a", 0.0744, 0.2516, 0.8801], ["Cl", "4a", 0.0924, 0.7578, 0.8529], ["Cl", "4a", 0.1644, 0.9933, 0.3745], ["Cl", "4a", 0.1665, 0.5248, 0.3737]], "relaxed_in": "r²SCAN", "starting_structure": "a calculated one from the Materials Cloud three-dimensional crystals database, as copied in the data set Massive Atomic Diversity"}, "ground_state": {"method": "r²SCAN", "program": "dft", "energy_above_hull_meV_per_atom": 0, "magnetic_order": "none"}, "notes_on_the_results": {"notes": ["Without the coupling, neither edge is a threefold level that lies clear of the other bands, so no split-off energy is given.", "Spins at the valence edge: the band's two branches lie within 1 meV of each other. Near Γ they have no splitting that is linear in k, or one with a coefficient under 0.05 eV Å. The fit gives about 0.028, which is too small to be resolved here.", "Spins at the conduction edge: the band's two branches lie within 1 meV of each other. Near Γ they have no splitting that is linear in k, or one with a coefficient under 0.05 eV Å."]}, "run_times": {"this_property": ["r²SCAN+SOC single point with band energies (24 atoms, 18 k-points, with a search for the band edges over many further k-points): 2.9 min on 16 vCPUs (AMD EPYC)."]}}